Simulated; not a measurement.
{"material": "amorphous SiO₂/largely crystalline HfO₂ with an oxide layer of 75% V and 25% Dy", "family": "dipole layers between amorphous silica and largely crystalline hafnia", "design": {"dopant": "V", "codopant": "Dy", "share": 25}, "added_cations_1e14_per_cm2": {"Dy": 1.81, "V": 5.44}, "method": "Learned potentials made this structure. NEP89 quenched the two films, and PET-MAD relaxed them, and then, with every mass set to 25 u, melted the middle of the stack at 5000 K, held it at 3200 K for 4.5 ps, cooled it to 1400 K in 9 ps and then to 100 K, and relaxed it. r²SCAN in our DFT code at 500 eV (PAW, Γ point, dipole correction) then relaxed it for up to 12 steps, towards 0.12 eV/Å. Atoms tagged 0 stayed where the potentials put them, and those tagged 2 moved as one body. The undoped stacks' and crystalline oxides' values were calculated beforehand in our DFT code, with the same PAW files. A threshold shift is the vacuum step of a blank, which is the same stack with a layer of HfO₂, less this stack's. The learned potential is poor for open 4f shells, so it melted Y in place of Dy, and only the DFT relaxation tells the two apart. There Dy is trivalent, with its 4f electrons held in the core, so their levels are left out of the gap.", "check_against_measurements": "This method missed its check: for six elements, differences between mean shifts were 0.32 V off, where 0.25 was allowed and predicting no change gives 0.44. That supports a large change's direction, and not its size. The other quantities are unchecked. Measured with Dy alone, in other stacks: about −0.25 V from a 1 nm cap, of which an unknown share reached the interface (Van Elshocht et al., Journal of Vacuum Science and Technology B 27, 209, 2009). No measured shift was compared for V.", "limits": "There is no silicon channel, gate metal or fixed charge, and the layer was put at the interface by hand. The potentials have no explicit long-range electrostatics. PET-MAD's energies favour large dipoles more than r²SCAN's do, so it probably exaggerates differences between layers. The slab's free faces can set its gap. The melt's height is fixed by an assumed volume for each oxide, which the added thickness mostly repeats.", "note": "This is one small glass. Its step scatters from glass to glass by 0.6 to 1.2 V, depending on the layer, so only the mean of many is a prediction. A state's shares are as our DFT code divides it among the atoms, and another division would give other shares.", "caution": "Some of these results are doubtful; see the notes after them.", "zero_of_the_shifts": "The blank only adds HfO₂ to HfO₂, which should shift nothing, yet its vacuum step lies 0.26 ± 0.05 V from that of the stack with no layer, for an unknown cause. So the zero of these shifts is unsure by about that much, and those from the blank were mostly more negative than the measured ones. This layer's mean shift is negative from the blank and positive from the stack with no layer, so the calculation doesn't show which way it moves a threshold.", "threshold_shift_of_all_cells_V": {"mean": -0.246, "standard_error": 0.07, "cells": 124, "mean_from_the_stack_with_no_layer": 0.017}, "r2SCAN": {"vacuum_step_hafnia_less_silica_eV": -0.383, "slab_gap_eV": 1.429, "highest_filled_state_shares": {"O": 0.96, "Si": 0.0, "Hf": 0.04, "V": 0.0, "Dy": 0.0}, "lowest_empty_state_shares": {"O": 0.24, "Si": 0.02, "Hf": 0.0, "V": 0.74, "Dy": 0.0}, "threshold_shift_V": -0.624, "largest_force_left_eV_per_angstrom": 0.095, "dopants": {"Dy": {"effective_coordination_number": 6.06, "oxygen_bond_angstrom": 2.308, "share_of_its_oxygens_on_Si": 0.23, "share_of_its_oxygens_on_Hf": 0.46}, "V": {"effective_coordination_number": 3.91, "oxygen_bond_angstrom": 1.726, "share_of_its_oxygens_on_Si": 0.33, "share_of_its_oxygens_on_Hf": 0.38}}, "Si_O_Si_bridges": 40, "oxygens_on_one_Si": 16, "O_O_bonds": 0}, "structure_from_the_learned_potentials": {"cell_angstrom": [10.5, 10.5, 30.0], "elements": "O Si O Si O O O O O O Si O Si O O O O Si O Si O O O Si O O Si O O O O Si Si Si O O Si O Si O O O O O O O Si Si Si O Si O Si Si O Si O O O O Si O Si Si O O O O O O Si O O Hf O O Hf Hf Hf Hf O Hf O O Hf O Hf Hf Hf Hf O Hf O O O Hf O O Hf Hf O O O O O O O O O O O Hf Hf O O O O O Hf O Hf Hf O Hf Hf O O O Hf O O O O O O O Hf O O O O O O O O O O O V O O Dy O V O Dy V O O O O O O V V O O O V O", "tags": "01110011101001001010010001100110000011100011000111010000011110111111101121121222211212222111122112211222212212121121222121121112222112111112121111111111111111111111111111", "positions_angstrom": [[3.092, 1.121, 7.718], [9.219, 4.695, 17.755], [5.217, 6.44, 9.934], [7.426, 7.696, 12.892], [2.183, 6.984, 5.927], [3.866, 6.94, 7.968], [1.896, 2.173, 9.767], [0.2, 6.418, 10.674], [5.731, 3.535, 18.874], [9.058, 6.115, 8.636], [2.949, 9.747, 10.919], [5.565, 9.463, 7.56], [1.804, 0.98, 8.684], [0.067, 4.255, 9.134], [3.583, 2.873, 5.904], [0.832, 9.074, 6.566], [9.709, 1.925, 10.079], [8.568, 6.41, 7.126], [2.002, 10.095, 9.609], [7.041, 9.083, 8.121], [3.903, 4.361, 8.201], [2.531, 5.038, 21.072], [1.005, 6.893, 8.239], [4.42, 4.039, 6.687], [9.868, 6.897, 6.236], [8.362, 7.089, 11.69], [5.399, 7.224, 16.364], [9.535, 0.22, 5.557], [8.294, 2.97, 8.187], [0.863, 1.709, 12.188], [6.01, 7.837, 12.105], [8.001, 0.454, 6.09], [0.483, 0.132, 6.292], [3.167, 1.306, 6.113], [6.786, 10.088, 5.352], [8.024, 4.979, 6.503], [3.059, 5.029, 11.807], [2.171, 6.094, 12.648], [8.401, 3.889, 12.198], [7.524, 7.674, 7.368], [7.779, 2.079, 5.912], [0.487, 0.898, 7.739], [6.784, 8.698, 9.68], [9.626, 4.882, 12.585], [7.997, 10.326, 7.619], [5.934, 3.531, 6.894], [3.774, 6.914, 6.323], [9.219, 3.346, 9.448], [2.226, 2.035, 11.355], [10.254, 7.048, 16.591], [7.532, 3.424, 6.835], [4.279, 8.943, 10.466], [3.947, 5.738, 9.074], [5.308, 9.598, 5.963], [4.627, 8.132, 5.612], [0.841, 7.464, 6.715], [4.285, 0.281, 5.545], [5.834, 8.542, 15.489], [7.937, 9.156, 13.453], [9.594, 10.413, 11.86], [9.862, 1.489, 11.621], [4.343, 5.45, 5.859], [0.063, 5.906, 9.159], [5.573, 7.944, 10.523], [8.259, 4.046, 10.576], [10.431, 7.282, 13.152], [2.635, 3.484, 11.886], [2.879, 5.49, 10.253], [8.831, 2.369, 12.493], [1.712, 0.873, 5.481], [9.769, 6.373, 11.985], [4.513, 5.074, 12.504], [3.614, 3.117, 22.641], [8.102, 6.783, 16.116], [0.211, 2.712, 19.732], [8.815, 8.363, 24.596], [1.7, 6.376, 16.846], [10.112, 3.112, 24.224], [2.2, 8.365, 23.123], [4.864, 3.113, 24.225], [6.335, 10.113, 22.833], [8.846, 3.21, 20.481], [9.778, 8.135, 19.613], [8.864, 6.612, 22.638], [8.673, 10.016, 20.426], [8.814, 1.365, 24.595], [10.111, 6.612, 24.223], [10.113, 10.112, 24.224], [7.449, 1.363, 23.12], [3.472, 10.173, 20.569], [5.182, 6.38, 19.632], [10.215, 8.876, 17.747], [1.705, 8.344, 17.526], [8.864, 10.111, 22.638], [3.566, 8.366, 24.599], [6.16, 8.079, 19.469], [6.043, 5.803, 15.981], [3.565, 4.869, 24.6], [2.199, 4.866, 23.124], [1.434, 4.407, 19.564], [8.601, 6.018, 18.503], [0.756, 4.863, 24.646], [3.565, 1.366, 24.598], [8.815, 4.864, 24.596], [1.086, 6.615, 22.835], [0.6, 9.442, 14.054], [8.865, 3.113, 22.637], [6.008, 8.362, 24.644], [4.975, 9.393, 17.959], [6.337, 3.112, 22.835], [2.622, 2.354, 14.537], [4.863, 10.112, 24.225], [6.796, 9.856, 16.839], [7.601, 8.176, 20.953], [6.007, 1.362, 24.646], [2.333, 8.405, 20.958], [1.086, 3.113, 22.836], [1.086, 10.115, 22.836], [7.45, 4.863, 23.12], [10.254, 0.034, 19.457], [2.198, 1.364, 23.124], [8.989, 6.477, 20.491], [4.798, 8.642, 20.701], [7.449, 8.363, 23.121], [3.47, 6.757, 20.513], [10.287, 5.002, 20.588], [6.606, 7.524, 17.535], [3.614, 10.114, 22.64], [4.862, 6.612, 24.224], [6.335, 6.612, 22.833], [3.615, 6.616, 22.64], [7.738, 4.854, 20.978], [8.005, 1.398, 20.893], [0.757, 8.363, 24.648], [8.574, 8.897, 16.483], [2.074, 1.042, 20.873], [1.234, 1.238, 18.832], [2.724, 10.308, 18.631], [6.929, 1.228, 16.466], [0.757, 1.362, 24.648], [8.512, 3.403, 18.445], [6.007, 4.862, 24.646], [2.314, 6.111, 18.79], [0.384, 0.173, 17.126], [2.671, 4.685, 16.08], [5.254, 2.427, 12.476], [7.125, 4.244, 13.104], [3.835, 7.348, 16.822], [1.639, 7.634, 13.307], [4.999, 3.437, 14.979], [2.853, 2.961, 19.184], [6.541, 3.342, 16.687], [2.297, 8.8, 12.105], [3.324, 9.223, 17.291], [0.362, 4.75, 17.733], [1.171, 0.781, 15.231], [9.507, 9.928, 13.561], [2.075, 7.4, 14.874], [4.418, 2.233, 17.123], [4.854, 1.084, 19.844], [9.461, 0.774, 14.483], [7.447, 9.774, 18.854], [1.842, 2.238, 16.921], [4.5, 2.444, 18.876], [5.429, 3.754, 13.305], [3.122, 10.107, 15.945], [7.748, 6.802, 14.194], [3.204, 0.743, 11.569], [3.109, 3.037, 15.964], [8.532, 4.755, 16.274]]}, "structure_after_r2SCAN": {"cell_angstrom": [10.5, 10.5, 30.0], "elements": "O Si O Si O O O O O O Si O Si O O O O Si O Si O O O Si O O Si O O O O Si Si Si O O Si O Si O O O O O O O Si Si Si O Si O Si Si O Si O O O O Si O Si Si O O O O O O Si O O Hf O O Hf Hf Hf Hf O Hf O O Hf O Hf Hf Hf Hf O Hf O O O Hf O O Hf Hf O O O O O O O O O O O Hf Hf O O O O O Hf O Hf Hf O Hf Hf O O O Hf O O O O O O O Hf O O O O O O O O O O O V O O Dy O V O Dy V O O O O O O V V O O O V O", "tags": "01110011101001001010010001100110000011100011000111010000011110111111101121121222211212222111122112211222212212121121222121121112222112111112121111111111111111111111111111", "positions_angstrom": [[3.092, 1.121, 7.718], [9.081, 4.755, 17.587], [5.225, 6.429, 9.912], [7.354, 7.679, 12.837], [2.183, 6.984, 5.927], [3.866, 6.94, 7.968], [1.877, 2.175, 9.76], [0.155, 6.419, 10.666], [5.583, 3.63, 18.852], [9.058, 6.115, 8.636], [2.964, 9.766, 10.877], [5.565, 9.463, 7.56], [1.804, 0.98, 8.684], [0.074, 4.258, 9.11], [3.583, 2.873, 5.904], [0.832, 9.074, 6.566], [9.715, 1.939, 10.069], [8.568, 6.41, 7.126], [1.995, 10.093, 9.585], [7.041, 9.083, 8.121], [3.903, 4.361, 8.201], [2.336, 5.164, 20.929], [1.005, 6.893, 8.239], [4.42, 4.039, 6.687], [9.868, 6.897, 6.236], [8.27, 7.014, 11.645], [5.268, 7.34, 16.272], [9.535, 0.22, 5.557], [8.294, 2.97, 8.187], [0.846, 1.712, 12.197], [5.938, 7.84, 12.068], [8.001, 0.454, 6.09], [0.483, 0.132, 6.292], [3.167, 1.306, 6.113], [6.786, 10.088, 5.352], [8.024, 4.979, 6.503], [2.965, 5.08, 11.789], [2.022, 6.112, 12.61], [8.39, 3.906, 12.188], [7.524, 7.674, 7.368], [7.779, 2.079, 5.912], [0.487, 0.898, 7.739], [6.788, 8.698, 9.676], [9.611, 4.9, 12.603], [7.997, 10.326, 7.619], [5.934, 3.531, 6.894], [3.774, 6.914, 6.323], [9.227, 3.357, 9.44], [2.207, 2.052, 11.348], [10.134, 7.161, 16.466], [7.532, 3.424, 6.835], [4.28, 8.965, 10.39], [3.947, 5.738, 9.074], [5.308, 9.598, 5.963], [4.627, 8.132, 5.612], [0.841, 7.464, 6.715], [4.285, 0.281, 5.545], [5.688, 8.646, 15.372], [7.906, 9.149, 13.31], [9.603, 10.403, 11.775], [9.845, 1.49, 11.607], [4.343, 5.45, 5.859], [0.062, 5.908, 9.153], [5.554, 7.946, 10.484], [8.277, 4.068, 10.564], [10.327, 7.402, 13.072], [2.56, 3.529, 11.837], [2.844, 5.547, 10.228], [8.817, 2.38, 12.474], [1.712, 0.873, 5.481], [9.71, 6.382, 11.967], [4.42, 5.152, 12.483], [3.379, 3.253, 22.484], [7.981, 6.876, 16.094], [-0.007, 2.836, 19.584], [8.579, 8.5, 24.439], [1.559, 6.473, 16.741], [9.876, 3.249, 24.067], [1.965, 8.501, 22.966], [4.628, 3.249, 24.069], [6.1, 10.249, 22.677], [8.632, 3.333, 20.34], [9.531, 8.261, 19.436], [8.628, 6.748, 22.481], [8.481, 10.14, 20.26], [8.579, 1.502, 24.439], [9.876, 6.748, 24.067], [9.877, 10.248, 24.068], [7.213, 1.499, 22.963], [3.206, 10.279, 20.426], [4.966, 6.558, 19.446], [10.085, 9.03, 17.604], [1.568, 8.458, 17.384], [8.628, 10.248, 22.482], [3.33, 8.502, 24.442], [5.921, 8.275, 19.335], [5.909, 5.903, 15.947], [3.33, 5.006, 24.443], [1.964, 5.002, 22.967], [1.226, 4.531, 19.454], [8.45, 6.096, 18.305], [0.52, 4.999, 24.489], [3.33, 1.502, 24.442], [8.579, 5.001, 24.44], [0.851, 6.751, 22.678], [0.654, 9.479, 13.946], [8.63, 3.249, 22.481], [5.773, 8.498, 24.487], [4.807, 9.546, 17.823], [6.101, 3.249, 22.678], [2.585, 2.457, 14.412], [4.627, 10.248, 24.068], [6.654, 9.99, 16.696], [7.381, 8.322, 20.797], [5.772, 1.499, 24.49], [2.081, 8.528, 20.781], [0.85, 3.249, 22.68], [0.851, 10.251, 22.679], [7.214, 4.999, 22.964], [10.066, 0.134, 19.25], [1.963, 1.5, 22.968], [8.753, 6.595, 20.331], [4.553, 8.775, 20.585], [7.213, 8.5, 22.964], [3.265, 6.892, 20.366], [10.073, 5.15, 20.443], [6.47, 7.686, 17.435], [3.379, 10.25, 22.484], [4.627, 6.748, 24.067], [6.1, 6.749, 22.677], [3.379, 6.752, 22.483], [7.516, 4.988, 20.797], [7.816, 1.523, 20.73], [0.521, 8.5, 24.491], [8.44, 9.016, 16.374], [1.832, 1.168, 20.703], [1.037, 1.376, 18.674], [2.538, 10.449, 18.46], [6.797, 1.361, 16.347], [0.521, 1.498, 24.491], [8.323, 3.498, 18.285], [5.772, 4.998, 24.489], [2.113, 6.228, 18.67], [0.25, 0.311, 16.937], [2.556, 4.796, 15.96], [5.143, 2.516, 12.438], [7.082, 4.271, 13.036], [3.709, 7.473, 16.747], [1.568, 7.71, 13.243], [4.929, 3.552, 14.912], [2.654, 3.094, 19.051], [6.417, 3.465, 16.672], [2.319, 8.795, 12.038], [3.169, 9.348, 17.145], [0.217, 4.814, 17.58], [1.119, 0.896, 15.061], [9.504, 9.849, 13.457], [2.036, 7.459, 14.788], [4.291, 2.386, 17.053], [4.628, 1.199, 19.757], [9.401, 0.701, 14.347], [7.227, 9.954, 18.719], [1.728, 2.354, 16.769], [4.316, 2.575, 18.814], [5.37, 3.842, 13.259], [2.986, 10.208, 15.778], [7.643, 6.833, 14.16], [3.188, 0.759, 11.543], [3.006, 3.152, 15.859], [8.409, 4.826, 16.11]]}, "notes_on_the_results": {"known_limit": "Where our DFT code holds a lanthanide's 4f shell in the core, it uses pslibrary's PAW files with an added f projector. That projector was set by agreement with VASP, so a repeat in VASP isn't wholly independent. "}, "run_times": ["melt and quench of 2 cells with the learned potential PET-MAD, 64 runs (170 atoms): 2,067 to 5,485 s each on 4 vCPUs (AMD EPYC, Intel Xeon).", "r²SCAN relaxation in our DFT code, 127 runs (170 atoms): 118 to 1,572 s each on 16 vCPUs (AMD EPYC, Intel Xeon).", "HSE06 single point in our DFT code, 4 runs (170 atoms): 917 to 1,765 s each on 16 vCPUs (AMD EPYC, Intel Xeon)."]}